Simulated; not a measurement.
{"formula": "NiPd4", "space_group": "R-3m", "property": "magnetic ground state among collinear orders", "method": {"name": "r²SCAN", "program": "dft", "known_error": "On metals of V to Ni other than oxides and halides in our tests, it told rightly whether a magnet has a net moment or is an antiferromagnet in 82 of 96, made strong magnets' net moments 14% too large on average, and gave moments to 13 of 22 that have no magnetic order. Its competing phases and elements may have used one too. Put on one zero, their energies agreed within 0.13 meV per atom in nine of ten, but about one magnetic run in fifty ended in another state."}, "notes": ["The moments are spins alone, and a site's is that within a sphere whose radius is about 0.4 of its atom's shortest bond.", "A label such as Pd1 counts that element's sites, in the structure's order.", "Moments that are too large can reverse the polarisation's sign, as they do in iron.", "In our tests r²SCAN made most magnetic metals' net moments too large, a few by over half. A weak moment can be several times too large, and even a large one may not be real."], "caution": "Some of these results are doubtful; see the notes after them.", "structure": {"cell": {"a": 2.738, "c": 32.962}, "sites": [["Ni", "3a", 0, 0, 0], ["Pd", "6c", 0, 0, 0.2015], ["Pd", "6c", 0, 0, 0.395]], "relaxed_in": "r²SCAN", "starting_structure": "a calculated one from the Alexandria database"}, "values": {"magnetic_order": "ferromagnetic", "kind_of_order_is_decided_in_this_method": false, "net_moment_μB_per_formula_unit": 2.33, "magnetisation_T": 0.38, "site_moments_μB": {"Ni": 1.14, "Pd1": 0.35, "Pd2": 0.32}, "spin_polarisation_at_fermi_level_percent": -60, "list_of_orders": [{"order": "parallel spins", "energy_meV_per_magnetic_atom": 0}, {"order": "spins opposed in none of the Ni–Ni pairs at 2.74 Å and half at 11.10 Å", "energy_meV_per_magnetic_atom": 0.5}, {"order": "spins opposed in none of the Ni–Ni pairs at 2.74 Å and all at 11.10 Å", "energy_meV_per_magnetic_atom": 23}, {"order": "spins opposed in 1/3 of the Ni–Ni pairs at 2.74 Å and 5/6 at 11.10 Å", "energy_meV_per_magnetic_atom": 81}]}, "ground_state": {"method": "r²SCAN", "program": "dft", "energy_above_hull_meV_per_atom": 7}, "notes_on_the_results": {"notes": ["By their coarse meshes of k-points, the list's energies can be several meV off.", "The polarisation is averaged over about 0.1 eV, and is negative since it favours the minority spin.", "Another structure of this formula, one from Alexandria in space group I4/mmm, lies 5 meV per atom below the crystal.", "The magnetic order is undecided, since the lowest states are too close to rank with confidence. One of them has a net moment of 0.3 μB per formula unit, and the values are for another.", "This is the lowest state found from nine collinear starts. The list's distances and energies, per Ni, are from rougher runs with fewer k-points, on the structure relaxed from parallel spins. With the two compared states relaxed and with the full k-points, the best other state lies 3.7 meV per Ni higher. The best other state turns over less often than the simplest orders do, as with two layers up and two down. Against parallel spins, one of the simplest lies at +22 meV per Ni with the full k-points, and any that had only a rougher run may lie lower. The list leaves out further states, from +115 up."]}}